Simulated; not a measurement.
{"formula": "BaLa2F8", "space_group": "C2/m", "property": "refractive index and optical absorption", "method": {"name": "r²SCAN by independent particles, moved to HSE06's gap, without excitons, local fields, phonons or spin–orbit coupling", "program": "dft", "known_error": "In our tests on 54 crystals with direct gaps over 1.2 eV, it missed the refractive index measured below the gap by 3% on average, while Abbe numbers were about a quarter too high, and absorption near the edge was often only half the measured."}, "notes": ["r²SCAN misplaces the f levels of La, so the transitions from or to them are unreliable.", "The onsets rest on HSE06's gap, which is too narrow in such halides, and leave out excitons, which lower a real edge and so take back part of that error. In our tests on five, that gap lay from 1.5 eV under the measured edge of absorption to 0.3 above it.", "Coordinates of k are in the reciprocal axes of the conventional cell.", "The remaining notes are on the crystal's structure and ground state.", "The gap of a halide in r²SCAN is typically 25 to 35% too narrow, by our tests."], "caution": "Some of these results are doubtful; see the notes after them.", "structure": {"cell": {"a": 7.348, "b": 11.025, "c": 4.44, "beta": 101.82}, "sites": [["Ba", "2a", 0, 0, 0], ["La", "4h", 0, 0.323, 0.5], ["F", "4g", 0, 0.2447, 0], ["F", "4i", 0.377, 0, 0.2043], ["F", "8j", 0.1862, 0.1358, 0.5663]], "relaxed_in": "r²SCAN", "starting_structure": "a calculated one, made by putting other elements into a structure from the Materials Project or the Crystallography Open Database and relaxing it with the learned potential PET-OMat"}, "values": {"refractive_index_at_long_wavelengths": 1.55, "electronic_permittivity": 2.41, "refractive_index_at_589_nm": 1.56, "refractive_index_at_589_nm_by_polarisation": {"at 26° from c": 1.55, "at 15° from a": 1.56, "along b": 1.57}, "birefringence_at_long_wavelengths": 0.026, "birefringence_at_589_nm": 0.027, "abbe_number": 93, "onset_of_direct_absorption_at_1_per_μm_eV": 9.16, "onset_above_band_gap_eV": 0.06, "onset_of_direct_absorption_at_10_per_μm_eV": 9.41, "direct_absorption_at_589_nm_per_μm": 0, "efficiency_of_an_ideal_solar_cell_0.5_μm_thick_by_direct_absorption_percent": 0.0}, "ground_state": {"method": "r²SCAN", "program": "dft", "energy_above_hull_meV_per_atom": 39, "magnetic_order": "none"}, "notes_on_the_results": {"notes": ["Every transition is moved up by 1.76 eV, which makes the least direct gap 9.11 eV, as in HSE06. That is also its band gap.", "The transition across r²SCAN's least direct gap, at the zone-boundary point k = (0, 1, 0), is forbidden or nearly so: its Kane energy 2|p|²/m is under 0.01 eV. The first transition at that point whose mean Kane energy is 1 eV or more lies 2.20 eV higher.", "Some polarisation reaches 1 per μm at 9.14 eV, and at 9.28 eV all of them do, a spread of 0.13 eV. The first polarisation lies nearly perpendicular to the bc plane and the last perpendicular to the ab plane, 83° apart.", "Up to 16 eV, the mean ε₂, smoothed, has peaks of 1.2 at 9.7 eV and 4.2 at 13.2 eV.", "Spin–orbit coupling, which is left out, narrows the band gap by 0.08 eV, and may move the onsets by as much."]}, "run_times": {"this_property": ["HSE06 single point with band energies (11 atoms, 36 k-points, bands at 5 k-points): 15 s on 16 vCPUs (Intel Xeon).", "r²SCAN single point with independent-particle optics, 2 runs (11 atoms, 96 k-points): 20 s (1 k-point for the optics, 56 empty bands) and 11 min (71 empty bands) on 4 vCPUs (AMD EPYC).", "Together these used 49 vCPU-minutes."]}}